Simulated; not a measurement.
{"formula": "RuCuZn2", "space_group": "Fm-3m", "property": "plasma frequency and Fermi velocity", "method": {"name": "r²SCAN", "program": "The DFT code and BoltzTraP2 26.3.1", "known_error": "In our tests on 28 metals, its plasma frequencies missed the measured ones by 13% in the median and were mostly too high, most of all in the magnets Fe and FeSn, at 1.7 and 2.6 times the measured."}, "notes": ["BoltzTraP2 interpolated the bands from 145 irreducible k-points. The sums over the Fermi surface are at 300 K, without spin–orbit coupling. The plasma frequency is Drude's, unscreened. All electrons are taken to have one mean free path λ, which isn't calculated. Correlations that make electrons heavier are left out."], "values": {"plasma_frequency_eV": 5.13, "rms_fermi_velocity_1e5_m_per_s": 7.2, "resistivity_times_mean_free_path_1e-16_ohm_m2": 13.6}, "structure": {"cell": {"a": 5.904}, "sites": [["Ru", "4a", 0, 0, 0], ["Cu", "4b", 0.5, 0.5, 0.5], ["Zn", "8c", 0.25, 0.25, 0.25]], "relaxed_in": "r²SCAN", "starting_structure": "a calculated one from the Alexandria database"}, "ground_state": {"method": "r²SCAN", "program": "dft", "energy_above_hull_meV_per_atom": 85, "magnetic_order": "none"}, "notes_on_the_results": {"notes": ["On their own k-mesh, these sums have 0.25 states per eV and atom at the Fermi level.", "The remaining notes are on the crystal's structure and ground state.", "The crystal lies 85 meV per atom above another structure of this formula, one from Alexandria in space group P4/mmm."]}, "run_times": {"this_property": ["r²SCAN single point with band energies, 3 runs (4 atoms, 1,024 k-points): from 8 s (bands at 56 k-points) to 19 s (bands at 320 k-points) on 4 vCPUs (Intel Xeon), summing to 35 s.", "BoltzTraP2, band interpolation and Boltzmann transport, 2 runs (4 atoms, 4 bands): 7 s (56 irreducible k-points) and 8 s (145 irreducible k-points) on 4 vCPUs (AMD EPYC).", "Together these used 3.3 vCPU-minutes."]}}